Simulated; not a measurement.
{"formula": "SrCu4SbP2", "space_group": "P4/mmm", "property": "plasma frequency and Fermi velocity", "method": {"name": "r²SCAN", "program": "The DFT code and BoltzTraP2 26.3.1", "known_error": "In our tests on 28 metals, its plasma frequencies missed the measured ones by 13% in the median and were mostly too high, most of all in the magnets Fe and FeSn, at 1.7 and 2.6 times the measured."}, "notes": ["BoltzTraP2 interpolated the bands from 360 irreducible k-points. The sums over the Fermi surface are at 300 K, without spin–orbit coupling. The plasma frequency is Drude's, unscreened. All electrons are taken to have one mean free path λ, which isn't calculated. Correlations that make electrons heavier are left out."], "structure": {"cell": {"a": 3.951, "c": 9.122}, "sites": [["Sr", "1a", 0, 0, 0], ["Cu", "4i", 0, 0.5, 0.3014], ["Sb", "1b", 0, 0, 0.5], ["P", "2h", 0.5, 0.5, 0.1751]], "relaxed_in": "r²SCAN", "starting_structure": "a calculated one from the Alexandria database"}, "values": {"plasma_frequency_eV": 4.45, "rms_fermi_velocity_1e5_m_per_s": 6.7, "resistivity_times_mean_free_path_1e-16_ohm_m2": 17.2, "lowest_plasma_frequency_eV": 3.68, "highest_plasma_frequency_eV": 4.79, "resistivity_times_mean_free_path_along_best_axis_1e-16_ohm_m2": 14.8, "resistivity_times_mean_free_path_along_worst_axis_1e-16_ohm_m2": 25.5}, "ground_state": {"method": "r²SCAN", "program": "dft", "energy_above_hull_meV_per_atom": 33, "magnetic_order": "none"}, "notes_on_the_results": {"notes": ["The plasma frequency is 4.79 eV in the ab plane and 3.68 along c, with a root mean square of 4.45. On their own k-mesh, these sums have 0.30 states per eV and atom at the Fermi level.", "The resistivity times λ is 14.8 × 10⁻¹⁶ Ω m² in the ab plane and 25.5 along c, with a harmonic mean of 17.2."]}, "run_times": {"this_property": ["r²SCAN single point with band energies, 2 runs (8 atoms, 294 k-points): 13 s (bands at 72 k-points) and 16 s (bands at 147 k-points) on 4 vCPUs (AMD EPYC).", "r²SCAN single point with band energies, 3 runs (8 atoms, 294 k-points): from 9 s (bands at 360 k-points) to 15 s (bands at 320 k-points) on 16 vCPUs (AMD EPYC), summing to 38 s.", "BoltzTraP2, band interpolation and Boltzmann transport, 3 runs (8 atoms, 5 bands): from 7 s (72 irreducible k-points) to 9 s (360 irreducible k-points) on 4 vCPUs (AMD EPYC), summing to 25 s.", "Together these used 14 vCPU-minutes."]}}